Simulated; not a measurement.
{"formula": "CoSe2", "space_group": "Pa-3", "property": "relaxed structure and ground state", "method": {"name": "PBE", "program": "dft", "in_general": "The crystal is relaxed with density functional theory in a plane-wave PAW code, using PBE, a GGA functional, with spin. DFT starts from a learned potential's guess (PET-MAD or PET-OMat) where that lies near the starting structure, and from the starting structure too where the guess goes far. A few collinear magnetic orders are tried wherever a moment survives, and the relaxation keeps the starting symmetry unless such an order lowers it. All this is at 0 K, for perfectly ordered crystals, without zero-point energy, spin–orbit coupling, a Hubbard U or long-range dispersion forces.", "caveats": ["The ground state's runs didn't search the filling of the open d or f shell, so a state of lower energy, perhaps with a gap, may have been missed."]}, "structure": {"cell": {"a": 5.851}, "sites": [["Co", "4a", 0, 0, 0], ["Se", "8c", 0.3746, 0.3746, 0.3746]], "relaxed_in": "PBE", "starting_structure": "a measured one from the Crystallography Open Database", "before_relaxation": {"space_group": "Pa-3", "cell": {"a": 5.859}, "sites": [["Co", "4a", 0, 0, 0], ["Se", "8c", 0.3795, 0.3795, 0.3795]]}}, "values": {"volume_Å3_per_atom": 16.69, "density_g_per_cm3": 7.19, "formation_energy_eV_per_atom": -0.277, "band_gap_eV": 0.0, "magnetic_order": "ferromagnetic", "net_spin_moment_μB_per_formula_unit": 0.88, "largest_atomic_spin_moment_μB": 0.82}, "measured": ["Measured at an unlisted temperature: a = 5.859 Å (Acta Chemica Scandinavica, 1969; COD 9012536). The relaxed volume is 0.4% smaller. In the measured cell, the relaxed fractional coordinates put every atom within 0.05 Å of its measured place."], "notes_on_the_results": {"notes": ["Relaxed CoSe₂: space group Pa-3, 12 atoms in the primitive cell, 16.69 Å³ per atom, 7.19 g/cm³", "Neighbours: Co has 6 Se at 2.43 Å [CoSe₆ octahedron, angles 85 to 95°]. Se has 3 Co at 2.43 Å and 1 Se at 2.54 Å.", "Formation energy: −0.277 eV per atom, from ferromagnetic hcp Co (space group P6_3/mmc) and trigonal Se (space group P3_121).", "Magnetism: ferromagnetic, with a net moment of 0.88 μB per formula unit (μ₀M = 0.205 T). The moments within atomic spheres, whose radii are about 0.4 of each atom's shortest bond and so grow with it, are Co 0.82 μB.", "This is the lowest state found from 13 collinear starts. On the structure relaxed from parallel spins, rougher runs with fewer k-points give the states these energies in meV per Co, by the share of Co–Co pairs that are opposed: parallel, 0; 1/4 at 4.14 Å (0.5 μB on Co), +13.3; 1/3 at 4.14 Å (0.5 μB on Co), +13.9; parallel (0.1 μB on Co), +16.1. With each relaxed and with the full k-points, the best other state, which has no moments, lies 16.1 meV per Co higher. An order that turns over less often, as with two layers up and two down, or unevenly, as with one spin in four, lies closer to parallel spins, at +13.0 meV per Co with the full k-points, but isn't counted as the best other state. The list leaves out the state without moments, which lies at +17.3.", "Band gap (PBE): none, so it is a metal. The density of states at the Fermi level, averaged over about 0.1 eV, is 0.45 per eV per atom. Its spin polarisation is 27%, in favour of the majority spin."]}, "run_times": {"this_calculation": ["PBE single point, 9 runs: from 7 s (12 atoms, 54 k-points, spin-polarised) to 52 s (24 atoms, 64 k-points, spin-polarised, light settings) on 4 vCPUs, summing to 3.2 min.", "PBE single point, 9 runs (spin-polarised): from 6 s (24 atoms, 4×4×4 k-mesh, light settings) to 2.3 min (24 atoms, 128 k-points, light settings) on 16 vCPUs, summing to 6.8 min.", "PBE relaxation, 3 runs (spin-polarised): from 8 s (12 atoms, 250 k-points, 5 steps) to 2.0 min (24 atoms, 216 k-points, 6 steps) on 16 vCPUs (AMD EPYC), summing to 3.0 min.", "PBE relaxation (12 atoms, 250 k-points, 5 steps): 12 s on 4 vCPUs (AMD EPYC).", "PBE single point (12 atoms, 128 k-points, spin-polarised, light settings): 42 s on 4 vCPUs (AMD EPYC).", "PBE single point with band energies (12 atoms, 432 k-points, bands at 69 k-points, spin-polarised): 10 s on 16 vCPUs (AMD EPYC).", "Together these used 2.9 vCPU-hours."]}}